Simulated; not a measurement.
{"film": "Ir", "face": "Ir(111)", "precursor": "IrCp(CO)2", "co_reactants": ["O2"], "abbreviations": {"CpH": "cyclopentadiene, C5H6", "Cp": "cyclopentadienyl, C5H5"}, "about": "A calculated cycle of thermal atomic layer deposition (ALD), in growth on one face of the film itself, so it says nothing of nucleation on another material. Its values are calculated, and use a measurement only where they say so. The precursor and the process may never have been tried, and volatility wasn't calculated. * marks an adsorbed species, (g) a gas and (s) a solid. Formulas show which atoms are joined, and no multiple bonds.", "caveat": "In rev-vdW-DF2's tests of this slab with Cl, CO and an adatom, a finer k-mesh than the energies' moved an energy of adsorption by up to 0.02 eV (1.0%), a wider cell (where the site was the same) by 0.05 eV (2.3%), and more held layers by 0.06 eV (2.9%), where the percentages are of those energies' mean size.", "series": ["Thermal ALD on Ir(111) with O2, in which the metal's precursor changes", "Thermal ALD on Ir(111) from IrCp(CO)2, in which the co-reactant changes", "Thermal ALD from IrCp(CO)2 and O2, in which the film or its face changes"], "conditions": "IrCp(CO)2 at 10 Pa for 2 s, then O2 at 100 Pa for 10 s, each followed by 5 s in vacuum.", "method": {"slab": "The slab was cut from the crystal at rev-vdW-DF2's lattice (a = 3.859 Å), and is 11.1 Å thick, with its lowest 67% of atoms held.", "dft": "Plane-wave PAW DFT in our DFT code. Each adsorbed fragment and each step was calculated alone on a slab about 11 to 14 Å wide. Learned potentials proposed poses and paths, and rev-vdW-DF2 gave the structures and the adsorbates' harmonic vibrations. r²SCAN+rVV10, optB88-vdW and RPBE are single points on those. optB88-vdW is close kin to rev-vdW-DF2, so their agreement shows little. RPBE has no dispersion, and can leave a molecule unbound on those structures, which acts as a false barrier to its landing, so its kinetics means little for bulky precursors.", "network": "The steps were listed by rule: the loss of each ligand, the scissions of small fragments, chosen transfers of H and of ligands, and the ways to volatile products. A step outside that list may be faster. A metal complex or silane that any of our cycles doses is taken only in the pose in which it lands, even where a step makes it on the face. Some have a form that is lower by 0.2 to about 2 eV, so such a step can be far too slow. A larger ligand breaks down only by the one or two routes that a rough search with the learned potential PET-MAD found easiest, and takes H in one order. That choice matters: for one Ru precursor, adding other cycles' carbon fragments cut the growth 7 to 600 times, and the precursor's own deposition thousands of times.", "rates": "Harmonic transition-state theory, on the adsorbates' own modes less a saddle's lowest, with those under 50 cm⁻¹ raised to that, and ideal gases with their full entropy. There's no tunnelling, and equivalent paths count once. Diffusion and a molecule's landing in its adsorbed state are assumed to have no barrier. An atom joins or leaves a solid, with no barrier, as a bare adatom. On a flat face a lone one usually lies well above the solid, so the last ligand may leave more easily at a real step or island. A metal atom can also do so with one of the face's O, as at a kink, and in a further run with one halogen. Either can give etching, which may or may not be real. Where DFT's layers of a compound film's own elements, or of Al or Zn, gather into islands, atoms also pass straight between those and the solids, which can speed etching as well as growth, though a step's values are a lone adatom's. Other atoms first have to leave theirs.", "simulation": "Our own mean-field rate equations, with 15 sites a nm² and nothing fitted to measurements, ran from the clean face for up to 100 cycles. Residues can go on building up for thousands, so even a growth that isn't marked as still changing may later fall, or stop. By-products never return, one with a metal, Si or B but no C or H leaves no faster than its vapour pressure in that functional allows (where it isn't also a reactant, and the calculated solids and 100 Pa of O2 can make it up; RPBE's is often many powers of ten above the others', and can give false etching), and the face keeps its structure. In a cycle, residues stay on top and block the face, and a solid that their chemical potentials favour is only noted. The precursor was also run by itself, on the steps that all its cycles on this face share, and once more with its metal's carbides, nitrides, oxides and phosphides free to grow and one atomic layer of the film within reach. Any carbon of its own can also become graphite, with no barrier, in a third such run, and in no other. In those three its own O, and its N except on a nitride, are crowded as its other fragments are. No other solid has a surface of its own, so the model can miss the growth of an oxide that ends a real window. The cycles ended sooner only where they repeated exactly, or were very slow to integrate. Any others are marked as still changing if their deposit varied by over 5% plus 0.005 atoms a nm² in the last 30, unless they swing. A swing's mean can depend on the time steps. Bare foreign adatoms that are under 1e-20 a site name no solid, unless the face also holds islands of them, or bare carbon chains.", "crowding": "A fragment's binding weakens as in DFT's layers of it, or of one with the same two or more atoms other than H, and steeply beyond the densest, which a small cell can make too sharp for a large ligand. Any other, and NH3, is raised by the layer's spreading pressure times its van der Waals footprint, and if it's volatile by at most its binding. Any attraction in DFT's layers is left out, unless single atoms gather into islands. A gas with a calculated vapour pressure counts as volatile above 1e-4 Pa, a sharp switch that can itself start or stop the growth. Only this cycle's own layers lend their curves, so another cycle on this face may crowd the same fragment differently. A molecule that may lie on top of the layer takes almost no room, so one that evaporates slowly can pile up past a layer. A metal complex's saddle is raised as its reactants are, and any other by the mean of its two sides. There are no hydrogen bonds between unlike species, so NH3 and H2O are hindered too much. In 5678 of our rev-vdW-DF2 calculations of a fragment or a saddle in a layer of another, made after this rule was chosen, the mean rise was 0.52 eV, and 0.80 eV by this rule, whose mean error was 0.50 eV (77% of the rises' mean size). 40% of those layers were of O, CO, Cl or F, and 75% on pure metals. A full layer can jam, since a step's products need their whole size in it, which can give a false lack of growth. Growth can be very sensitive to those sizes: making one residue 7% smaller cut one cycle's a hundredfold, and giving fragments that differ only in H their own sizes, in place of one, moved some onsets by over 200 K, in several functionals alike. The model also assumes that H crowds only H, that bare metal atoms crowd only each other, that a co-reactant's own O, N, halogen, Si, B, Al or Zn species crowd only each other (but for O beside a halide or oxide precursor), and that all the rest crowd each other. In DFT's layers those groups do crowd each other. The assumption stands in for a real layer's defects and for reactions on top of it, so the groups' amounts can add up to more than a real face holds. One further run has a single group. Where a layer was calculated in two cells, and its lone fragment binds more strongly in the wider one than in the narrower, that gain is left out, as is any smaller repulsion."}, "checks_against_measurements": ["This model missed our pass mark against published processes (70% of each outcome right, and temperatures within 50 K, better than guessing their median and 75% in order). So did an earlier version, whose cases guided its changes. It ran at its own doses, on flat faces, and is fitted to no case, but wasn't built blind to any. Growth counted, self-limited or not, at any temperature that the paper tried, unless one foreign solid stayed favoured. The figures are rev-vdW-DF2's. Its new cases are too few for a pass. Of 6 processes that grew the metal, it grew it in 3, but all of those are just old cases with one more dose. In 6 that grew an oxide or a nitride, it grew no metal, but nothing else either. For 7 precursors, its temperatures of decomposition were a mean 219 K from the published ones (42% of the absolute temperature; +162 K with its sign), or 120 K (23%; +40 K) if their carbon can become graphite, against 85 K for guessing their median. Many of the published ones are only upper bounds, and one is disputed. On the old cases, which are no test of the changes, it grew the metal in 19 of the 24 that did (RPBE in 4, and rev-vdW-DF2 in 2 if every adsorbate crowds every other), and wrongly in 3 of the 11 that didn't. It was off by 78 K (16%; +58 K) in 18 lowest reported temperatures of growth, against 47 K for guessing, and by 267 K (50%; +255 K) in 8 of decomposition, or 126 K (24%; +37 K) with graphite, against 86 K. Temperatures outside 50 to 650 °C count as those ends, and without graphite 9 of the 15 precursors didn't decompose below 650 °C. Most of the processes that grew the metal burn the ligands of Ru, Rh or Ir, and none confirms the model's growth from a chloride, or of a silicide or an aluminide.", "Against the tabulated enthalpies of 26 whole reactions of 12 precursors (halides, carbonyls and RuO₄), for each molecule of precursor, the mean absolute error was 1.57 eV (47% of the mean size) in rev-vdW-DF2, 1.59 (47%) in r²SCAN+rVV10, 1.94 (57%) in optB88-vdW and 1.76 (52%) in RPBE. Every one was too far uphill in every method, so the methods' spread doesn't show this error. VASP repeated three of them in all but RPBE, and was a further 0.05 to 0.36 eV uphill (2% to 13% of the error). In rev-vdW-DF2, 93 differences between them of over 0.3 eV (5.1 on average) were 15% off, and 95% had the right sign. So rev-vdW-DF2 missed our pass mark (0.5 eV and 15%). For 3 that burn two precursors' ligands, the mean absolute error was 5.53 eV (8.9% of the mean size) in rev-vdW-DF2, 4.46 (7.1%) in r²SCAN+rVV10, 5.67 (9.1%) in optB88-vdW and 4.88 (7.8%) in RPBE. So rev-vdW-DF2 missed our pass mark (the same).", "Against 15 barriers of small molecules on Ru, Rh, Ir and NiAl, derived from measurements (three are those of functionals that match molecular beams, one of them RPBE), the mean absolute error was 0.41 eV (46% of the mean size) in rev-vdW-DF2, 0.50 (55%) in r²SCAN+rVV10, 0.35 (39%) in optB88-vdW and 0.16 (18%) in RPBE. On average rev-vdW-DF2 put the 7 from the gas 0.56 eV (77%) too low, the 5 splittings on the surface 0.29 eV (31%) too low and the 3 recombinations 0.28 eV (22%) too high. In rev-vdW-DF2, 29 differences between them of over 0.2 eV (0.87 on average) were 58% off, and 86% had the right sign. So rev-vdW-DF2 missed our pass mark (0.2 eV and 25%, with differences under 50% off and 85% right in sign). RPBE met it. Trends between faces are barely tested. No measured case had a halogen, a precursor or a large ligand, or was on Mo or a silicide.", "Against 9 binding energies of H, O and small molecules on Ru, Rh and Ir, derived from measurements, the mean absolute error was 0.33 eV (29% of the mean size) in rev-vdW-DF2, 0.49 (43%) in r²SCAN+rVV10, 0.33 (29%) in optB88-vdW and 0.29 (25%) in RPBE. In rev-vdW-DF2, all of them were too strong. RPBE's error is mostly that of NH₃ and two alkanes, which it binds too weakly or not at all. In rev-vdW-DF2, 7 differences between them of over 0.2 eV (0.61 on average) were 25% off, and 100% had the right sign. So rev-vdW-DF2 missed our pass mark (0.2 eV and 25%, with differences under 50% off and 85% right in sign). Trends between faces are barely tested. No measured case had a halogen, a precursor or a large ligand, or was on Mo or a compound."], "this_network": {"fragments": 83, "steps": {"with a saddle": 146, "with an estimated top": 2, "left out for want of a value": 1}, "layers": 12, "left_out": ["CH3CH* + O* → CH3C* + OH*"]}, "how_steps_are_given": "Each functional's list is the reaction energy and the barrier (electronic, in eV), and log10 of the rate constant per second at 200, 300 and 400 °C. All are for the bare face, and count from reactants that lie apart, so crowding changes them. A rate is the constant times each reactant's coverage, and a landing's is for one site at its dose's pressure. The bonds and the prefactor are rev-vdW-DF2's, and the prefactor goes with the electronic barrier at 300 °C. The lists of fastest steps rank only scissions, chosen transfers and desorption, and not additions or most other reverse steps, which may be faster.", "cycle": {"simulation": "rev-vdW-DF2's at 325 °C", "outcome": "self-limited growth", "its last cycle's balance for each Ir atom, to two figures, without traces but with side reactions, which an endless supply of gas can make huge": "IrCp(CO)2(g) + 5.2 O2(g) → Ir(s) + 0.18 CpH(g) + 5.1 CO2(g) + 0.083 C2H2(g) + CO(g) + 0.77 H2(g) + 1.2 H2O(g)", "route": "One closed route along that cycle's net flows, for one unit of Ir. Others run beside it, so its net reaction needn't be the balance.", "net": {"reaction": "IrCp(CO)2(g) + 29/4 O2(g) → Ir(s) + 7 CO2(g) + 5/2 H2O(g)", "electronic energy, and free energy at 200, 300 and 400 °C with each gas at 1 bar, in eV": {"rev-vdW-DF2": [-31.62, -31.85, -31.95, -32.05], "r²SCAN+rVV10": [-31.37, -31.6, -31.7, -31.8], "optB88-vdW": [-31.6, -31.84, -31.93, -32.04], "RPBE": [-30.8, -31.03, -31.13, -31.23]}, "agreement": "The functionals agree on the sign at 300 °C, where they differ by up to 0.82 eV, or 3% of its mean size.", "by_other_methods": {"about": "Enthalpy at 298 K, partly from measurement. The gases and the solid's free atoms are in each method, in Gaussians, with rev-vdW-DF2's vibrations. The atoms condense by their elements' measured enthalpies of sublimation (CRC Handbook, 2000), and a compound forms from its elements in rev-vdW-DF2. It has no spin–orbit coupling, whose lowering of a heavy atom would put deposition further downhill. No rate or simulation uses it. Against the tabulated enthalpies of 12 reductions of gaseous halides and oxides by H₂, the mean absolute error was 0.46 eV (20% of the mean size) in ωB97M-V, 0.55 (23%) in ωB97M(2) and 0.35 (15%) in CCSD(T). So ωB97M-V missed our pass mark (0.5 eV and 15%). On the 26 reactions by which the slabs' methods were checked, the mean absolute error was 0.72 eV (21% of the mean size) in ωB97M-V, 0.85 (25%) in ωB97M(2) and 0.32 (9.4%) in CCSD(T). On the 3 that burn ligands, the mean absolute error was 1.68 eV (2.7% of the mean size) in ωB97M-V, 1.68 (2.7%) in ωB97M(2) and 0.32 (2.1%) in CCSD(T) (on the 1 that gave a value). No scored case had Rh or Ir.", "enthalpy_at_25_°C_eV": {"CCSD(T)": -32.72, "ωB97M-V": -32.46, "ωB97M(2)": -31.84}}}, "doses": [{"dose": "IrCp(CO)2", "sum": "IrCp(CO)2(g) + 3 O* → Ir(s) + CCHCHCHC* + 2 CO2(g) + H2O(g)", "steps": [{"step": "IrCp(CO)2(g) → IrCp(CO)2*", "rev-vdW-DF2": [-3.55, 0.0, 3.7, 3.6, 3.6], "r²SCAN+rVV10": [-4.08, 0.0, 3.7, 3.6, 3.6], "optB88-vdW": [-3.45, 0.0, 3.7, 3.6, 3.6], "RPBE": [-1.36, 0.0, 3.7, 3.6, 3.6]}, {"step": "IrCp(CO)2* → IrCp(CO)* + CO*", "rev-vdW-DF2": [-0.35, 0.32, 9.5, 10.2, 10.7], "r²SCAN+rVV10": [-0.42, 0.3, 9.7, 10.4, 10.9], "optB88-vdW": [-0.41, 0.27, 10.1, 10.7, 11.1], "RPBE": [-0.88, 0.0, 13.0, 13.1, 13.1], "bonds_at_the_saddle": "Ir–C 2.41 Å", "log10_prefactor": 13.0}, {"step": "IrCp(CO)* → Ir(Cp)* + CO*", "rev-vdW-DF2": [-0.37, 0.06, 12.0, 12.1, 12.2], "r²SCAN+rVV10": [-0.42, 0.03, 12.3, 12.3, 12.4], "optB88-vdW": [-0.39, 0.05, 12.1, 12.2, 12.3], "RPBE": [-0.55, 0.04, 12.2, 12.3, 12.3], "bonds_at_the_saddle": "Ir–C 2.47 Å", "log10_prefactor": 12.6}, {"step": "Ir(Cp)* → Ir* + (Cp)*", "note": "Its top is the highest of several saddles.", "rev-vdW-DF2": [0.58, 1.16, -0.8, 1.2, 2.6], "r²SCAN+rVV10": [0.58, 1.19, -1.2, 0.9, 2.3], "optB88-vdW": [0.65, 1.24, -1.7, 0.4, 1.9], "RPBE": [1.27, 1.9, -8.7, -5.4, -3.0], "bonds_at_the_saddle": "Ir–C 2.44 Å", "log10_prefactor": 11.4}, {"step": "(Cp)* → cyclo[CCHCHCHCH]* + H*", "rev-vdW-DF2": [0.6, 1.15, 2.8, 4.7, 6.0], "r²SCAN+rVV10": [0.56, 1.15, 2.8, 4.7, 6.0], "optB88-vdW": [0.66, 1.21, 2.1, 4.1, 5.6], "RPBE": [0.68, 1.21, 2.2, 4.2, 5.6], "bonds_at_the_saddle": "C–H 1.57 Å", "log10_prefactor": 14.8}, {"step": "cyclo[CCHCHCHCH]* → CHCHCHCHC*", "rev-vdW-DF2": [-0.77, 0.88, 4.1, 5.6, 6.8], "r²SCAN+rVV10": [-0.87, 0.86, 4.3, 5.9, 7.0], "optB88-vdW": [-0.73, 0.92, 3.6, 5.3, 6.5], "RPBE": [-0.75, 0.9, 3.9, 5.5, 6.7], "bonds_at_the_saddle": "C–C 2.00 Å", "log10_prefactor": 13.4}, {"step": "CHCHCHCHC* → CCHCHCHC* + H*", "rev-vdW-DF2": [-0.17, 0.52, 9.1, 9.9, 10.5], "r²SCAN+rVV10": [-0.21, 0.49, 9.4, 10.2, 10.7], "optB88-vdW": [-0.2, 0.55, 8.8, 9.7, 10.3], "RPBE": [-0.25, 0.49, 9.4, 10.1, 10.7], "bonds_at_the_saddle": "C–H 1.32 Å", "log10_prefactor": 14.4}, {"step": "Ir* → Ir(s)", "reaction_energy_eV": {"rev-vdW-DF2": -1.83, "r²SCAN+rVV10": -1.93, "optB88-vdW": -1.73, "RPBE": -1.72}}, {"step": "CO* + O* → CO2*", "times": "2", "rev-vdW-DF2": [0.8, 1.28, -0.9, 1.5, 3.2], "r²SCAN+rVV10": [0.99, 1.42, -2.3, 0.4, 2.2], "optB88-vdW": [0.75, 1.3, -1.0, 1.4, 3.0], "RPBE": [0.36, 1.35, -1.5, 1.0, 2.7], "bonds_at_the_saddle": "O–C 1.76 Å", "log10_prefactor": 12.8}, {"step": "CO2* → CO2(g)", "times": "2", "rev-vdW-DF2": [0.17, 0.17, 12.3, 12.5, 12.6], "r²SCAN+rVV10": [0.26, 0.26, 11.4, 11.7, 11.9], "optB88-vdW": [0.22, 0.22, 11.8, 12.0, 12.2], "RPBE": [-0.1, 0.0, 13.0, 13.1, 13.1], "log10_prefactor": 14.0}, {"step": "H* + O* → OH*", "times": "2", "rev-vdW-DF2": [0.26, 1.18, 1.0, 3.1, 4.6], "r²SCAN+rVV10": [0.29, 1.33, -0.6, 1.8, 3.5], "optB88-vdW": [0.25, 1.21, 0.7, 2.9, 4.4], "RPBE": [0.2, 1.17, 1.1, 3.2, 4.7], "bonds_at_the_saddle": "O–H 1.43 Å", "log10_prefactor": 13.5}, {"step": "2 OH* → H2O* + O*", "rev-vdW-DF2": [-0.49, 0.0, 13.0, 13.1, 13.1], "r²SCAN+rVV10": [-0.47, 0.0, 13.0, 13.1, 13.1], "optB88-vdW": [-0.48, 0.0, 13.0, 13.1, 13.1], "RPBE": [-0.58, 0.0, 13.0, 13.1, 13.1], "bonds_at_the_saddle": "O–H 1.23 Å, H–O 1.20 Å", "log10_prefactor": 13.1}, {"step": "H2O* → H2O(g)", "rev-vdW-DF2": [0.53, 0.53, 10.0, 10.8, 11.3], "r²SCAN+rVV10": [0.7, 0.7, 8.2, 9.3, 10.1], "optB88-vdW": [0.52, 0.52, 10.1, 10.9, 11.4], "RPBE": [0.08, 0.08, 13.0, 13.1, 13.1], "log10_prefactor": 15.5}]}, {"dose": "O2", "sum": "CCHCHCHC* + 29/4 O2(g) → 5 CO2(g) + 3/2 H2O(g) + 3 O*", "steps": [{"step": "O2(g) → O2*", "times": "29/4", "rev-vdW-DF2": [-1.59, 0.0, 5.2, 5.1, 5.1], "r²SCAN+rVV10": [-1.55, 0.0, 5.2, 5.1, 5.1], "optB88-vdW": [-1.61, 0.0, 5.2, 5.1, 5.1], "RPBE": [-0.87, 0.0, 5.2, 5.1, 5.1]}, {"step": "O2* → 2 O*", "times": "29/4", "rev-vdW-DF2": [-2.37, 0.13, 11.9, 12.1, 12.3], "r²SCAN+rVV10": [-2.57, 0.22, 10.9, 11.3, 11.6], "optB88-vdW": [-2.37, 0.1, 12.2, 12.4, 12.5], "RPBE": [-2.16, 0.13, 11.8, 12.1, 12.2], "bonds_at_the_saddle": "O–O 1.68 Å", "log10_prefactor": 13.2}, {"step": "CCHCHCHC* + O* → CCHCH(O)CHC*", "rev-vdW-DF2": [0.71, 1.25, -1.2, 1.1, 2.8], "r²SCAN+rVV10": [0.72, 1.4, -2.8, -0.2, 1.6], "optB88-vdW": [0.77, 1.26, -1.2, 1.1, 2.7], "RPBE": [0.76, 1.26, -1.3, 1.0, 2.7], "bonds_at_the_saddle": "C–O 2.01 Å", "log10_prefactor": 12.1}, {"step": "CCHCH(O)CHC* → CCHCHO* + CHC*", "rev-vdW-DF2": [0.11, 0.87, 5.2, 6.7, 7.8], "r²SCAN+rVV10": [0.01, 0.9, 4.9, 6.5, 7.6], "optB88-vdW": [0.09, 0.84, 5.5, 7.0, 8.0], "RPBE": [-0.01, 0.87, 5.2, 6.8, 7.9], "bonds_at_the_saddle": "C–C 2.26 Å", "log10_prefactor": 14.4}, {"step": "CCHCHO* → CCHCO* + H*", "rev-vdW-DF2": [-0.08, 0.65, 7.9, 8.9, 9.6], "r²SCAN+rVV10": [-0.07, 0.68, 7.5, 8.5, 9.3], "optB88-vdW": [-0.04, 0.71, 7.1, 8.3, 9.1], "RPBE": [-0.16, 0.56, 8.8, 9.6, 10.2], "bonds_at_the_saddle": "C–H 1.46 Å", "log10_prefactor": 14.5}, {"step": "CCHCO* → CHC* + CO*", "rev-vdW-DF2": [-0.43, 0.69, 6.9, 8.1, 8.9], "r²SCAN+rVV10": [-0.61, 0.68, 7.0, 8.2, 9.0], "optB88-vdW": [-0.43, 0.67, 7.1, 8.3, 9.1], "RPBE": [-0.52, 0.69, 6.9, 8.2, 9.0], "bonds_at_the_saddle": "C–C 2.06 Å", "log10_prefactor": 14.2}, {"step": "CHC* + O* → CHCO*", "times": "2", "rev-vdW-DF2": [-0.66, 1.32, -1.1, 1.3, 3.0], "r²SCAN+rVV10": [-0.48, 1.48, -2.9, -0.1, 1.8], "optB88-vdW": [-0.74, 1.29, -0.9, 1.5, 3.2], "RPBE": [-0.95, 1.3, -1.0, 1.5, 3.1], "bonds_at_the_saddle": "C–O 2.00 Å", "log10_prefactor": 12.9}, {"step": "CHCO* → CO* + CH*", "times": "2", "rev-vdW-DF2": [-1.31, 0.41, 9.4, 10.1, 10.6], "r²SCAN+rVV10": [-1.49, 0.37, 9.9, 10.5, 10.9], "optB88-vdW": [-1.3, 0.44, 9.2, 9.9, 10.4], "RPBE": [-1.37, 0.39, 9.6, 10.3, 10.8], "bonds_at_the_saddle": "C–C 1.66 Å", "log10_prefactor": 13.7}, {"step": "CH* → C* + H*", "times": "2", "rev-vdW-DF2": [0.47, 1.1, 2.6, 4.5, 5.8], "r²SCAN+rVV10": [0.37, 1.05, 3.2, 4.9, 6.2], "optB88-vdW": [0.5, 1.17, 1.9, 3.9, 5.3], "RPBE": [0.54, 1.17, 1.9, 3.9, 5.3], "bonds_at_the_saddle": "C–H 1.53 Å", "log10_prefactor": 14.2}, {"step": "C* + O* → CO*", "times": "2", "rev-vdW-DF2": [-1.25, 1.87, -6.5, -3.0, -0.6], "r²SCAN+rVV10": [-1.18, 2.06, -8.5, -4.7, -2.0], "optB88-vdW": [-1.36, 1.87, -6.5, -3.0, -0.6], "RPBE": [-1.66, 1.83, -6.0, -2.6, -0.3], "bonds_at_the_saddle": "C–O 1.82 Å", "log10_prefactor": 13.4}, {"step": "CO* + O* → CO2*", "times": "5", "values": "as above"}, {"step": "CO2* → CO2(g)", "times": "5", "values": "as above"}, {"step": "H* + O* → OH*", "times": "3", "values": "as above"}, {"step": "2 OH* → H2O* + O*", "times": "3/2", "values": "as above"}, {"step": "H2O* → H2O(g)", "times": "3/2", "values": "as above"}]}]}, "competing_reactions": {"fastest_steps_of_each_reactant_and_ligand": {"IrCp(CO)2*": [{"step": "IrCp(CO)2* → IrCp(CO)* + CO*", "values": "as above"}, {"step": "IrCp(CO)2* → Ir(CO)2* + (Cp)*", "rev-vdW-DF2": [-0.21, 0.41, 9.0, 9.7, 10.2], "r²SCAN+rVV10": [-0.23, 0.41, 9.0, 9.7, 10.2], "optB88-vdW": [-0.23, 0.43, 8.7, 9.5, 10.0], "RPBE": [-0.46, 0.43, 8.7, 9.5, 10.0], "bonds_at_the_saddle": "Ir–C 2.40 Å", "log10_prefactor": 13.3}, {"step": "IrCp(CO)2* → Ir(cyclo[CCHCHCHCH])(CO)2* + H*", "rev-vdW-DF2": [-0.34, 0.69, 7.1, 8.2, 9.0], "r²SCAN+rVV10": [-0.44, 0.62, 7.9, 8.9, 9.5], "optB88-vdW": [-0.29, 0.8, 5.9, 7.3, 8.2], "RPBE": [-0.31, 0.69, 7.2, 8.3, 9.0], "bonds_at_the_saddle": "C–H 1.44 Å", "log10_prefactor": 14.3}, {"step": "IrCp(CO)2* → IrCp(CO)2(g)", "rev-vdW-DF2": [3.55, 3.55, -18.5, -11.9, -7.3], "r²SCAN+rVV10": [4.08, 4.08, -24.1, -16.6, -11.3], "optB88-vdW": [3.45, 3.45, -17.4, -11.0, -6.6], "RPBE": [1.36, 1.36, 4.8, 7.3, 9.1], "log10_prefactor": 19.3}], "O2*": [{"step": "O2* → 2 O*", "values": "as above"}, {"step": "O2* → O2(g)", "rev-vdW-DF2": [1.59, 1.59, 0.3, 3.2, 5.1], "r²SCAN+rVV10": [1.55, 1.55, 0.8, 3.6, 5.5], "optB88-vdW": [1.61, 1.61, 0.2, 3.0, 5.0], "RPBE": [0.87, 0.87, 8.0, 9.5, 10.5], "log10_prefactor": 17.2}], "(Cp)*": [{"step": "(Cp)* → cyclo[CCHCHCHCH]* + H*", "values": "as above"}, {"step": "(Cp)* → CHCHCHCHCH*", "rev-vdW-DF2": [0.11, 1.13, 1.6, 3.7, 5.1], "r²SCAN+rVV10": [0.09, 1.17, 1.3, 3.4, 4.8], "optB88-vdW": [0.15, 1.19, 1.0, 3.2, 4.7], "RPBE": [0.19, 1.21, 0.9, 3.0, 4.5], "bonds_at_the_saddle": "C–C 2.02 Å", "log10_prefactor": 13.6}, {"step": "(Cp)* + O* → cyclo[CCHCHCHCH]* + OH*", "rev-vdW-DF2": [0.86, 1.69, -3.2, -0.3, 1.7], "r²SCAN+rVV10": [0.85, 1.81, -4.5, -1.3, 0.9], "optB88-vdW": [0.92, 1.71, -3.4, -0.5, 1.6], "RPBE": [0.88, 1.71, -3.5, -0.5, 1.5], "bonds_at_the_saddle": "C–H 1.52 Å, H–O 1.18 Å", "log10_prefactor": 14.5}], "CO*": [{"step": "CO* → CO(g)", "rev-vdW-DF2": [2.18, 2.18, -6.5, -2.7, 0.0], "r²SCAN+rVV10": [2.43, 2.43, -9.2, -4.8, -1.8], "optB88-vdW": [2.13, 2.13, -6.0, -2.3, 0.4], "RPBE": [1.8, 1.8, -2.5, 0.7, 2.9], "log10_prefactor": 16.5}, {"step": "CO* → C* + O*", "rev-vdW-DF2": [1.25, 3.12, -20.5, -14.8, -10.8], "r²SCAN+rVV10": [1.18, 3.24, -21.8, -15.9, -11.8], "optB88-vdW": [1.36, 3.23, -21.7, -15.8, -11.7], "RPBE": [1.66, 3.49, -24.5, -18.1, -13.6], "bonds_at_the_saddle": "C–O 1.82 Å", "log10_prefactor": 12.6}]}, "the_precursor_alone": {"about": "One dose and purge of the precursor on the clean face at 400 °C, in rev-vdW-DF2's simulation.", "gases_given_off_less_taken_up_per_nm2": {"CO(g)": 8.4, "IrCp(CO)2(g)": -4.2, "H2(g)": 3.7, "CpH(g)": 0.31}, "left_on_each_nm2": {"CCHCHCHC*": 3.9}, "one_of_its_routes": "IrCp(CO)2(g) → Ir(s) + CCHCHCHC* + 2 CO(g) + H2(g)", "steps": [{"step": "IrCp(CO)2(g) → IrCp(CO)2*", "values": "as above"}, {"step": "IrCp(CO)2* → IrCp(CO)* + CO*", "values": "as above"}, {"step": "IrCp(CO)* → Ir(Cp)* + CO*", "values": "as above"}, {"step": "Ir(Cp)* → Ir* + (Cp)*", "values": "as above"}, {"step": "(Cp)* → cyclo[CCHCHCHCH]* + H*", "values": "as above"}, {"step": "cyclo[CCHCHCHCH]* → CHCHCHCHC*", "values": "as above"}, {"step": "CHCHCHCHC* → CCHCHCHC* + H*", "values": "as above"}, {"step": "CO* → CO(g)", "times": "2", "values": "as above"}, {"step": "2 H* → H2*", "rev-vdW-DF2": [0.96, 1.01, 4.0, 6.0, 7.3], "r²SCAN+rVV10": [1.18, 1.19, 2.2, 4.4, 6.0], "optB88-vdW": [0.88, 0.95, 4.7, 6.5, 7.8], "RPBE": [0.77, 0.93, 4.9, 6.7, 7.9], "bonds_at_the_saddle": "H–H 0.76 Å", "log10_prefactor": 14.9}, {"step": "H2* → H2(g)", "rev-vdW-DF2": [0.05, 0.05, 11.1, 11.0, 11.0], "r²SCAN+rVV10": [0.06, 0.06, 11.0, 10.9, 10.9], "optB88-vdW": [0.06, 0.06, 11.0, 10.9, 10.9], "RPBE": [-0.02, 0.0, 11.8, 11.6, 11.5], "log10_prefactor": 11.4}, {"step": "Ir* → Ir(s)", "values": "as above"}]}, "by_thermodynamics": {"about": "Each reactant's most favourable overall reaction by itself or with the film, whatever its rate, among the calculated solids and this network's gases, by rev-vdW-DF2's free energy at 300 °C.", "IrCp(CO)2": {"reaction": "IrCp(CO)2(g) → Ir(s) + 19/4 C(s) + CO2(g) + 5/4 CH4(g)", "electronic energy, and free energy at 200, 300 and 400 °C with each gas at 1 bar, in eV": {"rev-vdW-DF2": [-3.67, -4.13, -4.22, -4.3], "r²SCAN+rVV10": [-3.79, -4.25, -4.34, -4.42], "optB88-vdW": [-3.68, -4.13, -4.22, -4.31], "RPBE": [-2.6, -3.05, -3.14, -3.23]}, "agreement": "The functionals agree on the sign at 300 °C, where they differ by up to 1.20 eV, or 30% of its mean size."}, "O2": {"reaction": "Ir(s) + O2(g) → IrO2(s)", "electronic energy, and free energy at 200, 300 and 400 °C with each gas at 1 bar, in eV": {"rev-vdW-DF2": [-2.81, -1.81, -1.61, -1.41], "r²SCAN+rVV10": [-2.98, -1.98, -1.78, -1.58], "optB88-vdW": [-3.06, -2.06, -1.87, -1.67], "RPBE": [-1.8, -0.8, -0.61, -0.41]}, "agreement": "The functionals agree on the sign at 300 °C, where they differ by up to 1.26 eV, or 86% of its mean size."}}, "decomposition_in_the_gas": {"method": "Single points in Gaussian bases in our DFT code, on PBE0-D3(BJ) structures, for the single steps that a search with the learned potential OrbMol-v2 found likeliest. Saddles have transition-state theory's rates, and bonds that break without one a ceiling, from rejoining at every collision. The rates are for 10 Pa of the vapour in 100 Pa of N2, and are forward ones alone, so less is lost where the products rejoin. Surfaces, chains and routes of several steps aren't counted, and can be far faster. Against 5 measured rates of silanes' and aluminium alkyls' eliminations at high pressure, the rates were off by a mean factor of 18.1 in ωB97M-V, 19.8 in PBE0-D3(BJ) and 86.0 in r²SCAN-D4. As free-energy barriers, in ωB97M-V, 8 differences between them of over 0.2 eV (0.68 on average) were 29% off, and 100% had the right sign. So ωB97M-V missed our pass mark (tenfold, with differences under 50% off and 85% right in sign). No transition metal's rate was checked, nor the slowing at low pressure. These rates aren't in the simulation.", "IrCp(CO)2": {"fastest_at_400_°C": "IrCp(CO)2 → IrCp(CO) + CO", "doubts": ["Some of these results are doubtful; see the notes after them."], "log10 of a ceiling on the calculated channels' forward rate per second at 200, 300 and 400 °C": {"ωB97M-V": [-11.3, -6.1, -2.4], "PBE0-D3(BJ)": [-14.3, -8.5, -4.5], "r²SCAN-D4": [-14.4, -8.6, -4.6], "ωB97M(2)": [-14.0, -8.3, -4.4], "CCSD(T)": [-12.7, -7.2, -3.4]}, "notes_on_the_results": {"doubts": ["The fastest channel, IrCp(CO)2 → IrCp(CO) + CO, needs a change of spin, so its real rate may be lower by many powers of ten."]}}, "O2": {"fastest_at_400_°C": "O2 → 2 O", "log10 of a ceiling on the calculated channels' forward rate per second at 200, 300 and 400 °C": {"ωB97M-V": [-48.3, -38.7, -32.0], "PBE0-D3(BJ)": [-49.1, -39.4, -32.5], "r²SCAN-D4": [-51.4, -41.2, -34.1], "ωB97M(2)": [-47.9, -38.4, -31.7], "CCSD(T)": [-45.8, -36.6, -30.2]}}}}, "simulated_growth": {"about": "Simulated every 25 °C. Growth is the metal's atoms a nm² in the last cycle, and counts from 0.15. It's unlimited, as in chemical vapour deposition, if it's over 30 or if a dose of the precursor by itself still deposits over a quarter as much after 200 to 1,900 s of it, on the shared steps, which lack any traps or routes that this cycle's add. That deposit may then still be changing, by tenfold or more. What one reactant deposits otherwise is named at about that share, and etching is a net loss of the metal. Such rates assume an endless supply of gas. Self-limited growth needn't be saturated, since the cycle may clear the residues that stop a reactant by itself. A window is where growth is self-limited, the metal's share of the deposit is within 9 at.% of the film's, the precursor doesn't go on depositing with its residues, and no foreign solid is named. One is named only if it's favoured at the end of every dose (in unlimited growth, of the precursor's), among the elements and the incomplete set of compounds, nearly all binary, that were calculated. The face also has to hold over one atom a nm² of each of its foreign elements, even if only in whole ligands, so a solid may be favoured within a window too. Of several, the one that gains most for each of its atoms is named, though another may be more stable. All four functionals put every checked deposition from a halide, a carbonyl or RuO4 too far uphill, by about half of its enthalpy's mean size, so a lack of growth, or etching, may be false even where they agree.", "doubt": "As the precursor lands, a ligand already lets go of much of its hold on the metal, so its binding includes that, and its first barriers aren't those of the whole molecule. Whether a search finds such a form is partly chance, and can make similar precursors' binding differ by over 2 eV. The precursor's carbon has no sink in the model's main runs, so any that stays shuts the face, and limits the growth by assumption. A lack of deposition by the precursor alone, or a window's upper end, is therefore no sign that it's stable. In the other limit, if its carbon can also become graphite with no barrier, which may be too easy, the precursor alone first goes on depositing at 450 °C in rev-vdW-DF2. Only bare C atoms and chains become graphite, so any other fragments can jam the face, and delay that by over 100 K. IrO2 or IrO3 leaves as fast as its vapour pressure in the model allows at 325 to 650 °C in rev-vdW-DF2; 500 to 650 °C in r²SCAN+rVV10; 325 to 650 °C in optB88-vdW. That rate is an upper bound, and the pressure can be several powers of ten off, so any etching, onset or end of growth there is unsure. Up to 400 °C the film is etched as IrO3 in only some functionals (400 °C in rev-vdW-DF2; 50 to 400 °C in RPBE), so that may be their error. At 50 °C that gas's vapour pressure is about 1e-21 Pa in rev-vdW-DF2, 1e-30 Pa in r²SCAN+rVV10, 1e-22 Pa in optB88-vdW and 1e2 Pa in RPBE. Whether rev-vdW-DF2 has a window rests on which adsorbates are assumed to crowd each other.", "rev-vdW-DF2": {"outcomes": {"50 to 250 °C": "no growth of Ir, with solid C favoured", "275 to 375 °C": "self-limited growth", "400 to 650 °C": "etching"}, "°C": [100, 150, 200, 250, 300, 350, 400], "Ir in a cycle": [0, 0, 0, 0, 5.1, 3.9, -2.7], "Ir from the precursor alone, with no sink for its carbon": [0, 0.024, 0, 0, 0, 0, 0], "Ir from the precursor alone, if its residues can form solids, and its carbon graphite, with no barrier": [0, 0.024, 0, 0, 0, 0, 0], "earlier_cycles_that_did_grow_where_the_last_doesn't,_if_ten_or_more": {"225 °C": 16, "250 °C": 21}, "C left in broken ligands by its first dose": [8.5, 6.3, 13, 19, 19, 19, 19], "at_250_°C_where_the_cycles_give_no_growth": {"left_on_each_nm2": {"O*": 11, "CCHCHC*": 4.4}}}, "r²SCAN+rVV10": {"outcomes": {"50 to 275 °C": "no growth of Ir, with solid C favoured", "300 to 575 °C": "self-limited growth", "600 to 650 °C": "etching"}, "°C": [100, 150, 200, 250, 300, 350, 400], "Ir in a cycle": [0, 0, 0, 0, 6.1, 5.1, 4.3], "Ir from the precursor alone, with no sink for its carbon": [0, 0.024, 0, 0, 0, 0, 0], "Ir from the precursor alone, if its residues can form solids, and its carbon graphite, with no barrier": [0, 0.024, 0, 0, 0, 0, 0], "earlier_cycles_that_did_grow_where_the_last_doesn't,_if_ten_or_more": {"225 °C": 16, "250 °C": 27, "275 °C": 47}, "C left in broken ligands by its first dose": [5.2, 5.3, 6.8, 19, 19, 19, 19], "at_275_°C_where_the_cycles_give_no_growth": {"left_on_each_nm2": {"O*": 12, "CCHCHC*": 4.4}, "most_limiting_step": "The face is still slowly filling with C and O, of which the doses remove less than they bring."}}, "optB88-vdW": {"outcomes": {"50 to 250 °C": "no growth of Ir, with solid C favoured", "275 to 400 °C": "self-limited growth", "425 to 650 °C": "etching"}, "°C": [100, 150, 200, 250, 300, 350, 400], "Ir in a cycle": [0, 0, 0, 0, 4.8, 4.4, 2.4], "Ir from the precursor alone, with no sink for its carbon": [0, 0.019, 0, 0, 0, 0, 0], "Ir from the precursor alone, if its residues can form solids, and its carbon graphite, with no barrier": [0, 0.019, 0, 0, 0, 0, 0], "C left in broken ligands by its first dose": [2.9, 2.2, 2.5, 17, 19, 19, 19], "at_250_°C_where_the_cycles_give_no_growth": {"left_on_each_nm2": {"O*": 9.0, "CCHCHC*": 4.4, "IrO3*": 0.63}}}, "RPBE": {"outcomes": {"50 to 325 °C": "etching, with solid C favoured", "350 to 650 °C": "etching"}, "°C": [100, 150, 200, 250, 300, 350, 400], "Ir in a cycle": [-40, -280, -1300, -4600, -12000, -26000, -49000], "Ir from the precursor alone, with no sink for its carbon": [0, 0, 0, 0, 0.0099, 0.014, 0], "Ir from the precursor alone, if its residues can form solids, and its carbon graphite, with no barrier": [0, 0, 0, 0, 0.01, 0.017, 2.1], "C left in broken ligands by its first dose": [0, 0, 0, 0.023, 0.49, 5.5, 13]}, "rev-vdW-DF2, if every adsorbate crowds every other": {"50 to 125 °C": "no growth of Ir, with solid IrO2 favoured", "150 to 325 °C": "no growth of Ir, with solid C favoured", "350 to 525 °C": "etching, with solid C favoured", "550 to 650 °C": "etching"}}, "one_simulated_cycle": {"about": "Cycle 4 of rev-vdW-DF2's simulation at 325 °C, on each nm². Only the largest amounts are given.", "doses": [{"dose": "IrCp(CO)2", "gases_given_off_less_taken_up": {"CO2(g)": 6.3, "IrCp(CO)2(g)": -4.8, "CO(g)": 4.6, "H2(g)": 3.4, "CpH(g)": 0.83, "H2O(g)": 0.71, "C2H2(g)": 0.074}, "left_after_its_purge": {"CCHCHCHC*": 2.7, "CCHCHC*": 1.1, "O*": 0.33}}, {"dose": "O2", "gases_given_off_less_taken_up": {"O2(g)": -24, "CO2(g)": 18, "H2O(g)": 4.8, "C2H2(g)": 0.31, "H2(g)": 0.16, "IrO3(g)": 0.12, "CO(g)": 0.096}, "left_after_its_purge": {"O*": 8.7}}]}, "simulated_window_up_to_400_°C": {"rev-vdW-DF2": "275 to 375 °C", "r²SCAN+rVV10": "300 to 400 °C", "optB88-vdW": "275 to 400 °C", "RPBE": "none", "agreement": "The functionals disagree on whether there is one.", "rev-vdW-DF2, if every adsorbate crowds every other": "none", "rev-vdW-DF2, if the steps whose tops weren't found have no barrier": "275 to 375 °C", "what the precursor's own deposition leaves of each window if its carbon can also become graphite with no barrier": {"rev-vdW-DF2": "275 to 375 °C", "r²SCAN+rVV10": "300 to 400 °C", "optB88-vdW": "275 to 400 °C"}, "caveat": "Within rev-vdW-DF2's window, a long dose of the precursor by itself favours solid C. It might go on decomposing on that solid, which the model can't show, so a real window may end far lower.", "solids_within_a_cycle": "At 325 °C rev-vdW-DF2 favours solid C after IrCp(CO)2, by 1.13 eV an atom; and IrO2 after O2, by 0.40 eV an atom. The model keeps such atoms on top, for another dose to remove, so a real film may be less pure, or that solid."}}